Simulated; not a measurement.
{"series": "CH3CH(CH2)CH3* → CH3CH(CH)CH3* + H* (CH3CH(CH2)CH3 is isobutyl, C4H9), on the clean faces of conductors", "what_changes": "the face", "about": "These values are gathered from the members' own records, and the series may have further members that aren't given here. A pair of members is compared in the methods that have both. The methods disagree on it if two put it in opposite orders, each by more than any stated margin, and it's otherwise too close to tell if one is within that margin. Signs are counted likewise. A percentage is null where the mean size is within the margin. Agreement between methods doesn't show that they're right.", "quantities": [{"quantity": "the reaction's energy, in eV", "methods_and_checks": ["Plane-wave PAW DFT. rev-vdW-DF2 made the structures and vibrations, from starts that learned potentials proposed, and r²SCAN+rVV10, optB88-vdW and RPBE are single points on those structures. optB88-vdW is close kin to rev-vdW-DF2, so their agreement shows little, and RPBE has no dispersion, so it binds large fragments too weakly. A star marks what is adsorbed. Each fragment is alone in its cell on a clean face, where a film that grows is crowded and rough. Energies are electronic, with no zero-point energy unless they say so. Against 9 binding energies of H, O and small molecules on Ru, Rh and Ir, derived from measurements, the mean absolute error was 0.33 eV (29% of the mean size) in rev-vdW-DF2, 0.49 (43%) in r²SCAN+rVV10, 0.33 (29%) in optB88-vdW and 0.29 (25%) in RPBE. In rev-vdW-DF2, all of them were too strong. RPBE's error is mostly that of NH₃ and two alkanes, which it binds too weakly or not at all. In rev-vdW-DF2, 7 differences between them of over 0.2 eV (0.61 on average) were 25% off, and 100% had the right sign. So rev-vdW-DF2 missed our pass mark (0.2 eV and 25%, with differences under 50% off and 85% right in sign). Trends between faces are barely tested. No measured case had a halogen, a precursor or a large ligand, or was on Mo or a compound."], "members": [{"member": "CoAl(110)", "rev-vdW-DF2": -0.47, "r²SCAN+rVV10": -0.59, "optB88-vdW": -0.38, "RPBE": -0.39}, {"member": "NiAl(110)", "rev-vdW-DF2": 0.29, "r²SCAN+rVV10": 0.16, "optB88-vdW": 0.38, "RPBE": 0.46}, {"member": "γ-TiAl(110)", "rev-vdW-DF2": -0.51, "r²SCAN+rVV10": -0.63, "optB88-vdW": -0.39, "RPBE": 0.08}], "agreement": {"margin": 0.05, "all methods but RPBE": {"on_each_member's_sign": {"agree": 3, "disagree": 0}, "on_each_pair's_order": {"agree": 2, "disagree": 0, "too_close_to_tell": 1}}, "all methods": {"on_each_member's_sign": {"agree": 2, "disagree": 1}, "on_each_pair's_order": {"agree": 2, "disagree": 0, "too_close_to_tell": 1}}, "r²SCAN+rVV10 against rev-vdW-DF2": {"on_each_member's_sign": {"agree": 3, "disagree": 0}, "on_each_pair's_order": {"agree": 2, "disagree": 0, "too_close_to_tell": 1}, "mean_difference": -0.123, "mean_absolute_difference_as_percent_of_the_mean_size": 29.1, "mean_absolute_difference_in_changes_between_members_as_percent_of_their_mean_size": 1.2}, "optB88-vdW against rev-vdW-DF2": {"on_each_member's_sign": {"agree": 3, "disagree": 0}, "on_each_pair's_order": {"agree": 2, "disagree": 0, "too_close_to_tell": 1}, "mean_difference": 0.1, "mean_absolute_difference_as_percent_of_the_mean_size": 23.6, "mean_absolute_difference_in_changes_between_members_as_percent_of_their_mean_size": 3.8}, "RPBE against rev-vdW-DF2": {"on_each_member's_sign": {"agree": 2, "disagree": 1}, "on_each_pair's_order": {"agree": 2, "disagree": 0, "too_close_to_tell": 1}, "mean_difference": 0.28, "mean_absolute_difference_as_percent_of_the_mean_size": 66.1, "mean_absolute_difference_in_changes_between_members_as_percent_of_their_mean_size": 63.8}}}, {"quantity": "the barrier, as the rise from the reactants to the highest of them, the top and the products, in eV", "methods_and_checks": ["Plane-wave PAW DFT. rev-vdW-DF2 made the structures and vibrations, from starts that learned potentials proposed, and r²SCAN+rVV10, optB88-vdW and RPBE are single points on those structures. optB88-vdW is close kin to rev-vdW-DF2, so their agreement shows little, and RPBE has no dispersion, so it binds large fragments too weakly. A star marks what is adsorbed. Each fragment is alone in its cell on a clean face, where a film that grows is crowded and rough. Energies are electronic, with no zero-point energy unless they say so. Against 15 barriers of small molecules on Ru, Rh, Ir and NiAl, derived from measurements (three are those of functionals that match molecular beams, one of them RPBE), the mean absolute error was 0.41 eV (46% of the mean size) in rev-vdW-DF2, 0.50 (55%) in r²SCAN+rVV10, 0.35 (39%) in optB88-vdW and 0.16 (18%) in RPBE. On average rev-vdW-DF2 put the 7 from the gas 0.56 eV (77%) too low, the 5 splittings on the surface 0.29 eV (31%) too low and the 3 recombinations 0.28 eV (22%) too high. In rev-vdW-DF2, 29 differences between them of over 0.2 eV (0.87 on average) were 58% off, and 86% had the right sign. So rev-vdW-DF2 missed our pass mark (0.2 eV and 25%, with differences under 50% off and 85% right in sign). RPBE met it. Trends between faces are barely tested. No measured case had a halogen, a precursor or a large ligand, or was on Mo or a silicide."], "members": [{"member": "CoAl(110)", "rev-vdW-DF2": 0.25, "r²SCAN+rVV10": 0.3, "optB88-vdW": 0.29, "RPBE": 0.28}, {"member": "NiAl(110)", "rev-vdW-DF2": 0.74, "r²SCAN+rVV10": 0.68, "optB88-vdW": 0.83, "RPBE": 0.9}, {"member": "γ-TiAl(110)", "rev-vdW-DF2": 0.76, "r²SCAN+rVV10": 0.72, "optB88-vdW": 0.92, "RPBE": 1.32}], "agreement": {"margin": 0.05, "all methods but RPBE": {"on_each_member's_sign": {"agree": 3, "disagree": 0}, "on_each_pair's_order": {"agree": 2, "disagree": 0, "too_close_to_tell": 1}}, "all methods": {"on_each_member's_sign": {"agree": 3, "disagree": 0}, "on_each_pair's_order": {"agree": 2, "disagree": 0, "too_close_to_tell": 1}}, "r²SCAN+rVV10 against rev-vdW-DF2": {"on_each_member's_sign": {"agree": 3, "disagree": 0}, "on_each_pair's_order": {"agree": 2, "disagree": 0, "too_close_to_tell": 1}, "mean_difference": -0.0167, "mean_absolute_difference_as_percent_of_the_mean_size": 8.6, "mean_absolute_difference_in_changes_between_members_as_percent_of_their_mean_size": 21.6}, "optB88-vdW against rev-vdW-DF2": {"on_each_member's_sign": {"agree": 3, "disagree": 0}, "on_each_pair's_order": {"agree": 2, "disagree": 0, "too_close_to_tell": 1}, "mean_difference": 0.0967, "mean_absolute_difference_as_percent_of_the_mean_size": 16.6, "mean_absolute_difference_in_changes_between_members_as_percent_of_their_mean_size": 23.5}, "RPBE against rev-vdW-DF2": {"on_each_member's_sign": {"agree": 3, "disagree": 0}, "on_each_pair's_order": {"agree": 2, "disagree": 0, "too_close_to_tell": 1}, "mean_difference": 0.25, "mean_absolute_difference_as_percent_of_the_mean_size": 42.9, "mean_absolute_difference_in_changes_between_members_as_percent_of_their_mean_size": 103.9}}}]}